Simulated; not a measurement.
{"material": "amorphous As₃₀Sb₂₀Se₂₆.₅Te₂₃.₅", "family": "chalcogenide glasses", "design": {"Ge": 0, "As": 30, "Sb": 20, "Si": 0, "Ga": 0, "chalcogens": {"Se": 53, "Te": 47}}, "nominal_atomic_percent": {"As": 30, "Sb": 20, "Se": 26.5, "Te": 23.5}, "method": "One small cell of this glass, which a learned potential quenched from the melt. r²SCAN-D3 in the DFT code relaxed the atoms without spin, in a cell whose volume the potential had set, and HSE06 was run on the result. A gap lies between a cell's highest filled and lowest empty levels at Γ. The gap without tail states leaves about four orbitals per hundred atoms out of each band. The formation energy is from the elements' crystals, with no correction. The quench is many orders of magnitude faster than any real melt's, and the glass has no hydrogen or pores, so a deposited film may be denser or lighter. This composition may crystallise or unmix when it is really melted. In tests r²SCAN-D3 lowered the potential's resting cells by 20 to 75 meV/atom, so the potential's structures are approximate. No glass with Sb and without Ge was compared with measurements. In such selenides this potential has given Sb four Se at 2.72 Å, where measured Ge–Ga–Sb–Se glasses have three at 2.58 Å, so this network may be its artefact.", "check_against_measurements": "None of these values has been checked against measurements.", "atoms_in_the_cell": {"As": 24, "Sb": 16, "Se": 22, "Te": 19}, "shows_crystalline_order": false, "formation_energy_ev_per_atom": -0.0, "r2scan_gap_ev": 0.451, "r2scan_gap_without_tail_states_ev": 1.204, "hse06_gap_ev": 0.696, "hse06_gap_without_tail_states_ev": 1.561, "relaxation": {"converged": true, "steps": 22, "energy_change_ev": -3.098, "largest_force_left_ev_per_angstrom": 0.034}, "structure_from_the_learned_potential": {"cubic_cell_side_angstrom": 13.649, "positions_angstrom": {"As": [[9.191, 1.89, 6.126], [12.814, 3.137, 4.73], [2.284, 3.693, 6.559], [1.088, 4.083, 1.645], [8.018, 5.765, 10.68], [7.741, 1.468, 12.665], [5.823, 3.149, 5.858], [13.416, 0.9, 1.571], [3.285, 3.797, 0.534], [6.863, 0.709, 1.269], [0.989, 2.219, 3.267], [3.044, 1.691, 12.845], [8.952, 13.009, 1.58], [8.38, 6.759, 3.702], [7.659, 10.917, 1.148], [1.875, 11.164, 8.744], [7.38, 3.857, 9.197], [10.44, 2.061, 2.467], [5.703, 12.322, 0.423], [13.198, 2.887, 0.073], [9.794, 8.742, 3.239], [8.859, 10.163, 12.771], [11.967, 11.016, 9.919], [4.016, 11.936, 7.736]], "Sb": [[1.339, 11.13, 2.933], [9.019, 7.539, 13.364], [0.954, 0.452, 6.952], [6.358, 4.978, 12.68], [4.203, 1.754, 4.204], [0.679, 7.399, 2.79], [7.313, 13.548, 6.354], [11.96, 10.08, 13.558], [0.887, 8.207, 10.619], [9.448, 8.116, 6.942], [3.62, 8.524, 4.8], [6.673, 9.884, 11.052], [3.382, 5.57, 9.669], [11.217, 2.313, 10.604], [11.024, 0.418, 4.783], [12.163, 5.131, 8.469]], "Se": [[9.741, 0.147, 13.063], [12.136, 2.54, 8.188], [2.757, 12.602, 5.743], [6.024, 13.571, 4.047], [1.883, 7.355, 8.386], [4.981, 3.23, 2.153], [0.885, 2.171, 11.864], [11.273, 8.346, 5.065], [11.254, 4.882, 10.947], [1.446, 13.409, 9.44], [1.009, 9.078, 4.862], [5.427, 1.568, 7.581], [7.307, 8.012, 5.416], [12.777, 12.004, 11.97], [8.726, 1.911, 9.713], [5.131, 9.956, 7.197], [10.996, 7.556, 1.483], [1.874, 3.569, 8.917], [11.562, 4.151, 2.965], [3.165, 6.777, 2.836], [9.952, 12.392, 9.838], [8.439, 3.648, 13.508]], "Te": [[2.966, 10.156, 10.978], [8.381, 2.898, 3.862], [6.466, 7.304, 9.289], [5.972, 12.726, 11.511], [4.222, 10.579, 3.023], [11.925, 11.495, 2.378], [1.144, 9.353, 0.673], [5.337, 3.082, 10.804], [4.394, 5.272, 6.504], [0.404, 5.324, 5.605], [2.088, 13.456, 0.936], [9.721, 5.28, 7.069], [12.488, 12.311, 6.588], [1.889, 6.048, 12.097], [11.199, 8.57, 10.614], [6.843, 7.408, 1.588], [9.148, 11.94, 4.596], [8.25, 11.113, 8.484], [4.916, 8.704, 12.98]]}}, "structure_relaxed_by_dft": {"cubic_cell_side_angstrom": 13.649, "positions_angstrom": {"As": [[8.988, 1.376, 6.344], [12.201, 3.445, 4.392], [1.902, 4.015, 6.649], [0.911, 4.289, 1.47], [8.179, 5.658, 10.488], [7.889, 1.773, 12.469], [5.82, 3.405, 5.885], [0.17, 0.948, 2.291], [3.187, 3.828, 0.505], [6.669, 0.71, 1.479], [0.866, 2.963, 3.549], [3.135, 1.555, 13.2], [8.887, 13.25, 1.696], [8.254, 6.71, 3.202], [7.781, 11.045, 1.21], [2.18, 11.179, 8.909], [7.46, 3.72, 9.137], [10.716, 2.284, 2.682], [5.694, 12.241, 0.491], [13.235, 2.477, 0.386], [9.817, 8.62, 3.0], [9.009, 10.531, 12.798], [11.986, 10.664, 9.702], [4.273, 11.938, 7.793]], "Sb": [[1.257, 11.013, 2.862], [9.035, 7.841, 12.853], [1.093, 0.276, 6.671], [6.341, 5.126, 12.418], [4.137, 2.189, 4.127], [0.402, 7.065, 3.253], [6.792, 13.432, 6.251], [12.223, 9.955, 13.426], [1.17, 8.414, 10.708], [9.083, 7.68, 6.987], [3.495, 8.454, 4.773], [6.991, 10.302, 11.035], [3.632, 5.792, 9.583], [11.494, 2.031, 10.594], [10.502, 13.285, 4.87], [12.196, 5.21, 8.881]], "Se": [[9.765, 0.411, 13.219], [12.233, 2.606, 8.207], [2.901, 12.251, 5.758], [5.737, 0.054, 3.658], [2.409, 7.921, 8.506], [4.92, 3.63, 2.133], [0.966, 1.773, 12.243], [11.116, 7.818, 4.796], [11.562, 4.46, 11.353], [1.572, 13.514, 9.176], [0.866, 9.159, 4.841], [5.159, 1.659, 7.37], [7.126, 7.309, 5.241], [12.892, 11.795, 11.606], [8.781, 1.795, 10.087], [5.525, 10.053, 7.207], [10.837, 7.473, 1.063], [1.697, 4.082, 9.043], [11.284, 4.627, 2.543], [2.901, 6.483, 3.079], [10.166, 12.248, 9.482], [8.39, 3.882, 13.525]], "Te": [[2.891, 10.665, 11.422], [8.568, 2.757, 4.141], [6.778, 7.25, 8.975], [6.039, 12.883, 11.608], [4.196, 10.264, 2.855], [11.956, 11.483, 2.09], [1.174, 9.086, 0.796], [5.36, 3.042, 10.692], [4.185, 5.37, 6.491], [0.094, 5.828, 5.994], [2.517, 0.003, 1.572], [9.82, 4.985, 7.293], [12.644, 12.052, 6.278], [2.289, 6.296, 12.143], [10.878, 8.336, 10.453], [6.613, 7.301, 1.207], [8.73, 11.13, 5.232], [8.153, 11.166, 8.132], [5.129, 9.032, 12.753]]}}, "run_times": ["a learned potential's quench at 0.5 K/ps in LAMMPS, 4 melts to a run, 4 runs (400 atoms): 5,860 to 7,628 s each on 4 vCPUs (AMD EPYC).", "a learned potential's quench of 6 small cells in LAMMPS (80 atoms): 245 s on 4 vCPUs (AMD EPYC).", "r²SCAN-D3 relaxation, 6 runs (79 to 81 atoms): 194 to 709 s each on 16 vCPUs (AMD EPYC, Intel Xeon).", "r²SCAN-D3 single point, 6 runs (79 to 81 atoms): 14 to 29 s each on 16 vCPUs (AMD EPYC, Intel Xeon).", "HSE06 single point, 6 runs (79 to 81 atoms): 28 to 95 s each on 16 vCPUs (AMD EPYC, Intel Xeon)."]}